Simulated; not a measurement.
{"formula": "La6C2NCl3", "space_group": "C2/m", "property": "plasma frequency and Fermi velocity", "method": {"name": "r²SCAN", "program": "The DFT code and BoltzTraP2 26.3.1", "known_error": "In our tests on 28 metals, its plasma frequencies missed the measured ones by 13% in the median and were mostly too high, most of all in the magnets Fe and FeSn, at 1.7 and 2.6 times the measured."}, "notes": ["BoltzTraP2 interpolated the bands from 582 irreducible k-points. The sums over the Fermi surface are at 300 K, without spin–orbit coupling. The plasma frequency is Drude's, unscreened. All electrons are taken to have one mean free path λ, which isn't calculated. Correlations that make electrons heavier are left out."], "values": {"plasma_frequency_eV": 3.28, "rms_fermi_velocity_1e5_m_per_s": 4.73, "resistivity_times_mean_free_path_1e-16_ohm_m2": 23.7, "lowest_plasma_frequency_eV": 1.24, "highest_plasma_frequency_eV": 3.92, "resistivity_times_mean_free_path_along_best_axis_1e-16_ohm_m2": 16.8, "resistivity_times_mean_free_path_along_worst_axis_1e-16_ohm_m2": 130}, "structure": {"cell": {"a": 6.611, "b": 11.449, "c": 7.642, "beta": 106.77}, "sites": [["La", "4i", 0.2659, 0, 0.8075], ["La", "8j", 0.229, 0.165, 0.1919], ["C", "4g", 0, 0.3337, 0], ["N", "2a", 0, 0, 0], ["Cl", "2d", 0, 0.5, 0.5], ["Cl", "4h", 0, 0.1696, 0.5]], "relaxed_in": "r²SCAN", "starting_structure": "a calculated one from the Alexandria database"}, "ground_state": {"method": "r²SCAN", "program": "dft", "energy_above_hull_meV_per_atom": 0, "magnetic_order": "none"}, "notes_on_the_results": {"notes": ["The plasma frequency is 3.92 eV along b, 3.92 along a and 1.24 normal to the ab plane, with a root mean square of 3.28. On their own k-mesh, these sums have 0.42 states per eV and atom at the Fermi level.", "The resistivity times λ is 16.8 × 10⁻¹⁶ Ω m² along b, 16.9 along a and 130 normal to the ab plane, with a harmonic mean of 23.7."]}, "run_times": {"this_property": ["r²SCAN single point with band energies, 5 runs (12 atoms, 180 k-points): from 24 s (bands at 88 k-points) to 40 s (bands at 582 k-points) on 16 vCPUs (Intel Xeon), summing to 2.6 min.", "BoltzTraP2, band interpolation and Boltzmann transport, 3 runs (12 atoms): from 3 s (4 bands, 88 irreducible k-points) to 5 s (5 bands, 582 irreducible k-points) on 4 vCPUs (Intel Xeon), summing to 11 s.", "Together these used 42 vCPU-minutes."]}}